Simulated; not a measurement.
{"formula": "Sr2Cu2CoO2S2", "space_group": "I4/mmm", "property": "electronic permittivity and Born charges", "method": {"name": "HSE06 perturbation theory, with the ions held, on the structure from r²SCAN, in its magnetic order and averaged over that order's domains", "program": "dft", "known_error": "In our tests of HSE06 on 15 magnetic insulators, beside four in which it gave no value or didn't finish, the electronic permittivity was typically 6% from the measured one, and no crystal's mean error was much over 10%, except in two compounds of Eu, whose values were 20 and 51% too high."}, "notes": ["The indices and the reflectance, at normal incidence, hold well below the gap and above the vibrations, and the polarisability is by Clausius and Mossotti's relation. A single permittivity is a mean over directions, and the single index and the reflectance follow from the mean electronic permittivity. The principal indices are listed lowest first, and the birefringence is their spread.", "Tensors have x along a and y in the plane of a and b, and a Born tensor is that of the atom at its site's listed position, with a row for each direction of the field.", "The structure's stability wasn't tested in HSE06.", "The remaining notes are on the crystal's structure and ground state.", "r²SCAN can choose the wrong magnetic order, or give one to a crystal that really has none.", "r²SCAN puts the magnetic metals Cr, Fe and Co too low in energy beside many of their compounds, so this crystal's energy above the hull may be too high."], "caution": "Some of these results are doubtful; see the notes after them.", "values": {"electronic_permittivity": 5.53, "refractive_index": 2.35, "principal_refractive_indices": [2.316, 2.368, 2.368], "birefringence": 0.053, "reflectance_below_the_gap": 0.162, "electronic_polarisability_Å3_per_formula_unit": 20.3, "electronic_permittivity_tensor": [[5.61, 0, 0], [0, 5.61, 0], [0, 0, 5.36]], "born_charges_e": [{"site": "Sr", "mean": 2.75, "tensor": [[2.57, 0, 0], [0, 2.57, 0], [0, 0, 3.1]]}, {"site": "Cu", "mean": 0.78, "tensor": [[0.96, 0, 0], [0, 0.96, 0], [0, 0, 0.44]]}, {"site": "Co", "mean": 2.25, "tensor": [[2.56, 0, 0], [0, 2.56, 0], [0, 0, 1.63]]}, {"site": "O", "mean": -2.56, "tensor": [[-2.26, 0, 0], [0, -3.03, 0], [0, 0, -2.39]]}, {"site": "S", "mean": -2.1, "tensor": [[-2.16, 0, 0], [0, -2.16, 0], [0, 0, -1.96]]}]}, "structure": {"cell": {"a": 3.94, "c": 18.192}, "sites": [["Sr", "4e", 0, 0, 0.4076], ["Cu", "4d", 0, 0.5, 0.25], ["Co", "2a", 0, 0, 0], ["O", "4c", 0, 0.5, 0], ["S", "4e", 0, 0, 0.174]], "relaxed_in": "r²SCAN", "starting_structure": "a measured one from the Crystallography Open Database"}, "ground_state": {"method": "r²SCAN", "program": "dft", "energy_above_hull_meV_per_atom": 65, "magnetic_order": "antiferromagnetic"}, "notes_on_the_results": {"notes": ["Where the gap without exact exchange is narrow or closed, as it is here, HSE06's electronic permittivity can be far off.", "The remaining notes are on the crystal's structure and ground state.", "In its magnetic order, a distortion strains the crystal by up to 0.9%, which is averaged out in the structure that is given.", "Without a U, the gap in r²SCAN of a compound with moments on an open d shell can be several times too narrow."]}, "run_times": {"this_property": ["HSE06 single point (18 atoms, 32 k-points, spin-polarised): 53 s on 16 vCPUs (AMD EPYC).", "HSE06 DFPT permittivity and Born charges with their ground state, 2 runs (18 atoms, spin-polarised): 25 min (32 k-points) and 4.3 h (144 k-points, 640-point k-mesh for the field's response in a reduced basis, 3×3×3 k-mesh for the exact exchange in that response) on 32 vCPUs.", "PBEsol+U single point, 5 runs (18 atoms, spin-polarised): from 10 s (24 k-points, light settings) to 31 s (128 k-points) on 4 vCPUs (AMD EPYC), summing to 93 s.", "PBEsol+U search for the lowest filling of the orbitals, 2 runs (18 atoms, 15 k-points, spin-polarised, light settings): 6 to 33 s each on 4 vCPUs (AMD EPYC).", "PBEsol+U single point with band energies (18 atoms, 128 k-points, bands at 44 k-points, spin-polarised): 20 s on 16 vCPUs (AMD EPYC).", "PBEsol+U single point with band energies (18 atoms, 128 k-points, bands at 5 k-points, spin-polarised): 34 s on 4 vCPUs (AMD EPYC).", "Together these used 153 vCPU-hours."]}}